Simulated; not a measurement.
{"formula": "Mg8NiPt2", "space_group": "Immm", "property": "relaxed structure and formation energy", "method": {"name": "r²SCAN", "program": "our DFT code", "known_error": "On alloys and other crystals with few anions or none in our tests, it missed measured formation enthalpies by 0.05 eV per atom and volumes by 1.5% on average. Its competing phases and elements may have used any of our builds. Put on one zero, their energies agreed within 0.13 meV per atom in nine of ten, but about one magnetic run in fifty ended in another state."}, "notes": ["A learned potential took the relaxation's first steps, and DFT finished it. No distortion of lower symmetry was looked for, except any that an order of spins or orbitals brings, so the crystal may be unstable against one.", "The values with spin–orbit coupling rest on a further run, with no atom moved. All the others leave it out. In our tests on six compounds, our DFT code and VASP differed by 0.01 eV per atom on average in the coupling's effect on the formation energy.", "The hull is built from a list of measured and predicted phases of these elements, in the same method. Most of those were relaxed by a learned potential and then loosely by DFT, which in a few left the potential's cell as it was.", "In our tests the cohesive energies of 22 transition metals missed by 0.4 eV per atom on average, and a compound carries its elements' errors in proportion.", "The states at the Fermi level are averaged over about 0.1 eV.", "A label such as Mg1 counts that element's sites, in the structure's order.", "The formation energy is relative to hcp Mg, ferromagnetic fcc Ni and fcc Pt.", "Our list of phases has no other structure of this formula, so none was compared."], "structure": {"cell": {"a": 4.381, "b": 7.406, "c": 12.117}, "sites": [["Mg", "4g", 0, 0.3138, 0], ["Mg", "4i", 0, 0, 0.1391], ["Mg", "8l", 0, 0.2187, 0.343], ["Ni", "2b", 0, 0.5, 0.5], ["Pt", "4j", 0.5, 0, 0.3037]], "relaxed_in": "r²SCAN", "before_relaxation": {"source": "a calculated one from the Alexandria database", "space_group": "Immm", "cell": {"a": 4.369, "b": 7.42, "c": 12.403}, "sites": [["Mg", "4g", 0, 0.3115, 0], ["Mg", "4i", 0, 0, 0.1414], ["Mg", "8l", 0, 0.2188, 0.3428], ["Ni", "2b", 0, 0.5, 0.5], ["Pt", "4j", 0.5, 0, 0.3051]]}}, "values": {"formation_energy_eV_per_atom": -0.421, "energy_above_hull_meV_per_atom": 64, "cohesive_energy_eV_per_atom": 3.12, "band_gap_eV": 0.0, "states_at_fermi_level_per_eV_per_atom": 0.32, "unenhanced_sommerfeld_coefficient_mJ_per_K2_per_mol_of_atoms": 0.75, "density_g_per_cm3": 5.43, "volume_Å3_per_atom": 17.87, "magnetic_order": "none", "formation_energy_with_spin_orbit_eV_per_atom": -0.407, "band_gap_with_spin_orbit_eV": 0.0, "states_at_fermi_level_with_spin_orbit_per_eV_per_atom": 0.32, "dimensions_of_bonding": 3, "is_polar": false, "nearest_neighbours_Å": {"Mg–Pt": 2.74, "Mg–Ni": 2.76}, "neighbours": {"Mg1": "2 Pt at 2.75 Å, 7 Mg (1 at 2.76, 2 at 2.87 and 4 at 2.91 Å) and 2 Ni at 3.19 Å", "Mg2": "2 Ni at 2.76 Å, 8 Mg (2 at 2.87, 2 at 2.95 and 4 at 3.03 Å) and 2 Pt at 2.96 Å", "Mg3": "3 Pt (1 at 2.74 and 2 at 2.77 Å), 1 Ni at 2.82 Å and 8 Mg at 2.91 to 3.24 Å", "Ni": "12 Mg (4 at 2.76, 4 at 2.82 and 4 at 3.19 Å) [distorted cuboctahedron]", "Pt": "10 Mg at 2.74 to 2.96 Å"}, "shortest_distances_of_other_pairs_Å": {"Ni–Pt": 3.68}, "lowest_mixture_of_other_formulas": [{"formula": "Mg3Pt", "space_group": "P6_3cm", "share_of_atoms": 0.727, "formation_energy_eV_per_atom": -0.62, "structure_is_from": "the Materials Project"}, {"formula": "Mg2Ni", "space_group": "P6_222", "share_of_atoms": 0.273, "formation_energy_eV_per_atom": -0.123, "structure_is_from": "the Materials Project"}], "energy_above_that_mixture_meV_per_atom": 64}, "notes_on_the_results": {"notes": ["No lower state came from starting with parallel or opposed spins."]}, "run_times": {"relaxation_and_ground_state": ["The learned potential PET-OMat, first guess at the structure, which DFT may not use (11 atoms): 8 s on 4 vCPUs (Intel Xeon).", "Our DFT code, r²SCAN single point, 7 runs (11 atoms): from 16 s (240 k-points, light settings) to 37 s (480 k-points) on 4 vCPUs (Intel Xeon), summing to 3.0 min.", "Our DFT code, r²SCAN single point, 4 runs (22 atoms, spin-polarised, light settings): from 10 s (96 k-points) to 45 s (128 k-points) on 16 vCPUs, summing to 1.8 min.", "Our DFT code, r²SCAN relaxation (11 atoms, 225 k-points, 5 steps): 24 s on 16 vCPUs (Intel Xeon).", "Our DFT code, r²SCAN single point with band energies (11 atoms, 240 k-points, bands at 193 k-points): 17 s on 16 vCPUs (Intel Xeon).", "Our DFT code, r²SCAN single point with density of states (11 atoms, 135 k-points, 1,080-point k-mesh for the density of states): 6 s on 16 vCPUs (AMD EPYC).", "Our DFT code, r²SCAN+SOC single point with density of states (11 atoms, 135 k-points, 1,080-point k-mesh for the density of states): 36 s on 16 vCPUs (Intel Xeon).", "Together these used 64 vCPU-minutes."]}}